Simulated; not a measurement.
{"formula": "C5H5N5", "space_group": "P2_1/c", "property": "relaxed structure and formation energy", "method": {"name": "r²SCAN+rVV10", "program": "dft", "known_error": "On molecular and organic crystals with hydrogen in our tests, none with a Hubbard U, it put 14 formation energies 0.1 eV per atom below their measured enthalpies, and made volumes 5% too small, on average. Its competing phases and elements may have used any of our builds. Put on one zero, their energies agreed within 0.13 meV per atom in nine of ten, but about one magnetic run in fifty ended in another state."}, "notes": ["The hull is built from a list of measured and predicted phases of these elements, in the same method. Most of those were relaxed by a learned potential and then loosely by DFT, which in a few left the potential's cell as it was.", "The formation energy leaves out zero-point energy, which matters with so much hydrogen.", "The cohesive energy is relative to free atoms, and not to free molecules.", "An organic compound can lie far above the hull and still keep, since its bonds change only over high barriers.", "The groups are judged by their atoms' distances, and leave out bonds to metals.", "A label such as C1 counts that element's sites, in the structure's order.", "The formation energy is relative to graphite, H₂ molecules and N₂ molecules.", "In a crystal of molecules, the gap in r²SCAN+rVV10 was typically 35 to 45% narrower than by G₀W₀ in our tests."], "caution": "Some of these results are doubtful; see the notes after them.", "structure": {"cell": {"a": 10.32, "b": 7.494, "c": 7.314, "beta": 98.3}, "sites": [["C", "4e", 0.074, 0.0741, 0.3451], ["C", "4e", 0.2469, 0.1933, 0.5065], ["C", "4e", 0.2443, 0.7205, 0.4108], ["C", "4e", 0.3502, 0.6285, 0.3674], ["C", "4e", 0.3951, 0.5954, 0.8259], ["H", "4e", 0.0143, -0.0223, 0.2613], ["H", "4e", 0.1552, 0.6833, 0.462], ["H", "4e", 0.347, 0.2099, 0.5738], ["H", "4e", 0.3658, 0.0138, 0.8735], ["H", "4e", 0.4387, 0.0301, 0.2934], ["N", "4e", 0.042, 0.2332, 0.3966], ["N", "4e", 0.1522, 0.19, -0.0037], ["N", "4e", 0.2016, 0.0424, 0.4137], ["N", "4e", 0.2754, 0.6037, 0.8833], ["N", "4e", 0.443, 0.743, 0.3165]], "relaxed_in": "r²SCAN+rVV10", "before_relaxation": {"source": "a measured one from the Crystallography Open Database", "space_group": "P2_1/c", "cell": {"a": 9.957, "b": 7.126, "c": 8.899, "beta": 101.32}, "sites": [["C", "4e", 0.0639, 0.0791, 0.3453], ["C", "4e", 0.2272, 0.1655, 0.5341], ["C", "4e", 0.2563, 0.6979, 0.4285], ["C", "4e", 0.3575, 0.6056, 0.3794], ["C", "4e", 0.3823, 0.6033, 0.8207], ["H", "4e", 0.0132, 0.0117, 0.2608], ["H", "4e", 0.1887, 0.6464, 0.4784], ["H", "4e", 0.3113, 0.1695, 0.6061], ["H", "4e", 0.3726, 0.0258, 0.8888], ["H", "4e", 0.4147, 0.0094, 0.2833], ["N", "4e", 0.0206, 0.2291, 0.4065], ["N", "4e", 0.1264, 0.215, 0.0275], ["N", "4e", 0.1926, 0.0338, 0.4208], ["N", "4e", 0.2719, 0.6162, 0.8908], ["N", "4e", 0.4369, 0.729, 0.3129]]}}, "values": {"formation_energy_eV_per_atom": 0.155, "energy_above_hull_meV_per_atom": 347, "cohesive_energy_eV_per_atom": 4.79, "band_gap_eV": 4.2, "gap_is_direct": false, "least_direct_gap_eV": 4.24, "density_g_per_cm3": 1.6, "volume_Å3_per_atom": 9.33, "magnetic_order": "none", "covalent_groups_of_non_metals_per_formula_unit": {"C5H5N5": 1}, "dimensions_of_bonding": 0, "is_polar": false, "nearest_neighbours_Å": {"C–H": 1.08, "C–N": 1.31}, "neighbours": {"C1, C2 and C5": "1 H at 1.08 Å and 2 N at 1.31 to 1.37 Å (N–C–N 109 to 110°)", "C3 and C4": "1 H at 1.08 Å, 1 C at 1.37 Å and 1 N at 1.38 Å (C–C–N 104 to 111°)", "H1, H2, H3, H4 and H5": "1 C at 1.08 Å", "N1 and N2": "1 C at 1.31 Å and 1 N at 1.39 Å (C–N–N 108°)", "N3 and N4": "2 C at 1.36 to 1.38 Å and 1 N at 1.37 Å", "N5": "2 C at 1.31 and 1.38 Å (106° apart)"}, "lowest_mixture_of_other_formulas": [{"formula": "C3H6N6", "space_group": "P2_1/c", "share_of_atoms": 0.833, "formation_energy_eV_per_atom": -0.23}, {"formula": "C", "share_of_atoms": 0.167}], "energy_above_that_mixture_meV_per_atom": 347}, "measured": ["The calculation began from the structure of COD 4084108 (Schick et al., Organometallics, 2014, doi:10.1021/om500554t).", "Measured: volume 10.32 Å³/atom (153 K, diffraction).", "Measured: volume 10.90 Å³/atom (290 K, diffraction)."], "notes_on_the_results": {"notes": ["DFT reaches this structure both by itself and after a learned potential has taken the relaxation's first steps. No distortion of lower symmetry was looked for, except any that an order of spins or orbitals brings, so the crystal may be unstable against one.", "The crystal's relaxation moved far from the starting structure.", "Its volume ends 10% smaller and its cell's c ends 18% shorter than in the measured structure from which it began. The calculation leaves out thermal and zero-point expansion.", "The strongest bonds, judged by their lengths, form separate C₅H₅N₅ groups, and the shortest contact between those is H–N at 2.20 Å. Between atoms other than H it is C–N at 2.92 Å.", "Another structure of this formula, a measured one (COD 7017744) in space group P2_1/c too, made of separate C₅H₅N₅ molecules whose atoms are bonded differently, lies 168 meV per atom below the crystal. That structure has a formation energy of −0.013 eV per atom and 9.0 Å³ per atom, and is listed with 60 atoms in its primitive cell. On its own mesh of k-points, that structure's gap is 3.5 eV in r²SCAN+rVV10.", "No moments survive from a start with parallel spins.", "The band gap is indirect, from the zone-boundary point k = (0.5, 0, 0) to a point near k = (0, 0.25, 0). The least direct gap lies at Γ. Here k is in the reciprocal axes of the conventional cell."]}, "run_times": {"relaxation_and_ground_state": ["The learned potential PET-MAD, first guess at the structure, which DFT may not use (60 atoms): 28 s on 4 vCPUs (AMD EPYC).", "r²SCAN+rVV10 single point, 2 runs (60 atoms, 18 k-points, spin-polarised): 24 s each on 16 vCPUs (Intel Xeon).", "r²SCAN+rVV10 relaxation, 5 runs (60 atoms): from 9 s (12 k-points, 2 steps) to 39 s (18 k-points, 17 steps) on 16 vCPUs (Intel Xeon), summing to 1.9 min.", "r²SCAN+rVV10 single point with band energies, 2 runs (60 atoms, 24 k-points): 23 s (bands at 29 k-points) and 29 s (bands at 57 k-points) on 16 vCPUs (Intel Xeon).", "Together these used 59 vCPU-minutes."]}}